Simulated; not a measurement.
{"formula": "Ba3Dy4O9", "space_group": "R32", "property": "Pockels effect", "method": {"name": "r²SCAN perturbation theory for χ⁽²⁾, the Raman tensors, the Born charges and the vibrations at Γ, in a clamped cell at 0 K and at low optical frequency", "program": "Our DFT code, with our own scripts for combining those by Veithen, Gonze and Ghosez's formula", "known_error": "The error of these figures isn't known, since our tests against measurement counted no such run."}, "notes": ["A direction in square brackets is a lattice vector's.", "The remaining notes are on the crystal's structure and ground state.", "A measured crystal that otherwise matches it is reported with a distortion to a lower symmetry, which the calculated one lacks.", "Dy is calculated as trivalent, with its 4f electrons held in the core, so their moment and levels are left out. Its PAW file is pslibrary's, regenerated with an added f projector that was set by agreement with VASP.", "The gap in r²SCAN is usually too narrow, but the 4f levels that are left out, above all Pr's and Tb's, can really lie inside a wide gap, and make the real one narrower still."], "structure": {"cell": {"a": 6.094, "c": 25.412}, "sites": [["Ba", "3a", 0, 0, 0], ["Ba", "6c", 0, 0, 0.4171], ["Dy", "6c", 0, 0, 0.1565], ["Dy", "6c", 0, 0, 0.2819], ["O", "9d", 0.5647, 0, 0], ["O", "18f", 0.0138, 0.4445, 0.4439]], "relaxed_in": "r²SCAN", "starting_structure": "a measured one from the Crystallography Open Database"}, "values": {"largest_r_pm_per_V": null, "largest_n3r_pm_per_V": null, "largest_n3r_over_the_permittivity_along_the_field_pm_per_V": null}, "ground_state": {"method": "r²SCAN", "program": "our DFT code", "energy_above_hull_meV_per_atom": 21, "magnetic_order_without_4f_moments": "none"}, "notes_on_the_results": {"notes": ["This run failed a check, so its figures are only in these notes, as calculated, and aren't given as values. A polar vibration, at 14 cm⁻¹, is too near zero to tell whether the crystal would distort, since for such a vibration a real frequency under 20 cm⁻¹ can't be told from an imaginary one. That vibration's kinetic energy is 84% Ba.", "The electrons' response keeps r²SCAN's own gap, which is about 3.8 eV on its k-mesh, though a mesh can miss the band edges. The cell is clamped, as above its acoustic resonances, so the part that a piezoelectric strain adds is left out.", "r in pm/V, with its electrons' and its ions' parts in brackets, and x along a and z along c: r₁₁ = −0.63 (−0.11, −0.52), r₄₁ = +0.09 (0.00, +0.09), and symmetry gives the rest.", "The largest coefficient for any polarisation of the light and direction of the field is 0.64 pm/V, for light polarised at θ = 82° from z and φ = −30° from x, and a field along [110]. The clamped permittivity along that field is 19.9.", "Of that coefficient, taken as positive, the electrons give +0.11 pm/V and the ions +0.53. The ions' largest parts come from the vibrations at 106 cm⁻¹ (+0.65 pm/V, with its kinetic energy 82% on Ba and 11% on Dy), 75 cm⁻¹ (+0.63 pm/V, with 41% on Ba, 36% on Dy and 23% on O) and 161 cm⁻¹ (−0.62 pm/V, with 75% on O and 20% on Dy). An assumed error of 0.06 eV/Å² in the force constants could change the largest r by about 0.07 pm/V.", "The electrons' refractive index n at low frequency is 1.975 for light polarised across c and 2.001 along it. A field E changes the refractive index n by −n³rE/2.", "The product n³r reaches 4.92 pm/V, for about the same light and field as r.", "The ratio of n³r to the clamped permittivity along the field reaches 0.25 pm/V, for about the same light and field as r.", "The remaining notes are on the crystal's structure and ground state.", "The crystal's relaxation began in space group R3 with 16 atoms in the primitive cell, and ended within 0.03 Å of the higher symmetry of space group R32."]}, "run_times": {"this_property": ["Our DFT code, r²SCAN DFPT Raman tensors and χ⁽²⁾ with their ground state, 2 runs (16 atoms, 3×3×3 k-mesh, 6×6×6 k-mesh for the field's response in a reduced basis): 20 to 37 min each on 16 vCPUs (Intel Xeon).", "Our DFT code, r²SCAN DFPT Γ-point phonons, permittivity and Born charges with their ground state (16 atoms, 32 k-points, 144-point k-mesh for the field's response in a reduced basis): 8.0 min on 16 vCPUs (AMD EPYC).", "Together these used 17 vCPU-hours."]}}